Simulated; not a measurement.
{"material": "amorphous Y₀.₈Ti₀.₂O₁.₆ on InAlAs₂", "family": "amorphous insulators on silicon, germanium and other cubic channels", "design": {"channel": "InAlAs2", "host": "Y", "guest": "Ti", "share": 0.2, "nitrogen": 0}, "what": "one cell of amorphous Y₀.₈Ti₀.₂O₁.₆", "formula": "Ti8Y32O64", "method": "Quenched from the melt with the learned potential PET-MAD, which also gave the vibrations, and relaxed with its cell in r²SCAN (our DFT code). The gap with vibrations is from one snapshot, so its difference from the gap at rest is noisy. A gap is at Γ. It passes over one filled level for every 20 anions, and up to as many empty ones that are spread over fewer than ten atoms. The optical permittivity is from r²SCAN in VASP.", "check_against_measurements": {"summary": "This method failed its check, against internal photoemission from one group on 12 channels and photoemission from seven groups on silicon. Between channels, a change in the insulator's conduction edge over the channel's valence edge was 0.68 eV off (root mean square), where 0.5 was allowed and predicting no change gives 0.70. A change of insulator was 0.69 eV off for electrons, against 0.64, and 0.87 for holes, against 0.92. Without silica, both were about twice as far off as predicting no change. Against internal photoemission, the conduction edges of insulators other than silica lay 0.5 eV too low on silicon, on average, and 0.5 eV too high on germanium. Barriers for holes were 0.7 eV too high on average, and Al₂O₃'s and HfO₂'s on silicon 0.9 to 2.3 eV too high. Nine of the alloy channels weren't compared, SiGe among them. The channel's gap, which the barrier for electrons subtracts, is unchecked, as are the density, the permittivity and the bonds.", "properties": {}}, "caveats": ["By our own rule, a cell is partly crystallised if its cations' strongest Bragg peak is over half a perfect crystal's. Glassy ones have 0.15 to 0.4 of it, and some lie between.", "The hybrid's gaps of these glasses can miss those of real films by about 2 eV either way. Silica's is 9.9 eV against a measured 8.9 (Afanas'ev and Stesmans, 2000)."], "quench_ps": 14.1, "partly_crystallised": false, "density_g_cm3": 4.805, "optical_permittivity_zz": 4.066, "gap_ev": {"r2scan": 3.733, "hse06": 4.942, "dielectric_dependent_pbe0": 5.671, "dielectric_dependent_pbe0_with_vibrations": 5.495}, "cations": {"Ti": {"anions_around": 5.5, "median_bond_angstrom": 1.936}, "Y": {"anions_around": 6.469, "median_bond_angstrom": 2.299}}, "largest_force_left_ev_angstrom": 0.046, "structure_from_learned_potential": {"lattice_angstrom": [[11.378, 0.0, 0.0], [0.0, 11.378, 0.0], [0.0, 0.0, 11.378]], "sites_fractional": [["Ti", 0.39, 0.4107, 0.0247], ["O", 0.0627, 0.0453, 0.6765], ["O", 0.5495, 0.4385, 0.0828], ["Y", 0.7407, 0.3099, 0.4922], ["Y", 0.3333, 0.1434, 0.7963], ["O", 0.0712, 0.3459, 0.6829], ["O", 0.9326, 0.9133, 0.2667], ["Y", 0.2461, 0.3606, 0.5726], ["O", 0.9475, 0.1592, 0.2873], ["O", 0.181, 0.0046, 0.3188], ["O", 0.4596, 0.0518, 0.3527], ["Y", 0.7412, 0.0666, 0.7212], ["O", 0.7831, 0.6492, 0.2711], ["O", 0.7351, 0.0961, 0.1486], ["Y", 0.1935, 0.0206, 0.5164], ["Ti", 0.6129, 0.5215, 0.9272], ["Y", 0.4063, 0.3994, 0.2981], ["O", 0.5534, 0.3467, 0.4191], ["Ti", 0.0049, 0.198, 0.6496], ["Y", 0.562, 0.2962, 0.7581], ["O", 0.7563, 0.3135, 0.1059], ["Ti", 0.7723, 0.5311, 0.6755], ["Y", 0.5264, 0.5332, 0.5158], ["O", 0.2284, 0.533, 0.6645], ["O", 0.0822, 0.6766, 0.7922], ["O", 0.0065, 0.8974, 0.0387], ["O", 0.878, 0.1788, 0.5524], ["Y", 0.3366, 0.0891, 0.2035], ["O", 0.4589, 0.712, 0.5711], ["O", 0.6593, 0.6112, 0.7924], ["O", 0.2269, 0.8403, 0.5921], ["O", 0.2379, 0.4426, 0.9678], ["Y", 0.4692, 0.1753, 0.4948], ["Y", 0.4064, 0.8667, 0.6861], ["O", 0.7193, 0.147, 0.3665], ["Y", 0.6994, 0.4837, 0.1919], ["O", 0.8265, 0.9341, 0.6112], ["O", 0.8081, 0.3792, 0.3214], ["Y", 0.871, 0.7857, 0.1387], ["Ti", 0.3036, 0.8732, 0.9606], ["O", 0.334, 0.5174, 0.1562], ["Ti", 0.8026, 0.2105, 0.2356], ["Y", 0.0284, 0.5343, 0.6739], ["Y", 0.1047, 0.5538, 0.114], ["Y", 0.0498, 0.0374, 0.1609], ["O", 0.5705, 0.8006, 0.2434], ["Y", 0.2728, 0.599, 0.8429], ["O", 0.1189, 0.2054, 0.5183], ["O", 0.3943, 0.2875, 0.6592], ["Y", 0.9419, 0.5477, 0.3762], ["Y", 0.2683, 0.6671, 0.5136], ["Y", 0.1356, 0.2789, 0.0049], ["Y", 0.5849, 0.2181, 0.042], ["O", 0.449, 0.5185, 0.9013], ["O", 0.6088, 0.9031, 0.7419], ["O", 0.0137, 0.6735, 0.2382], ["O", 0.0276, 0.9142, 0.4829], ["O", 0.0589, 0.6512, 0.5035], ["O", 0.8696, 0.469, 0.5528], ["O", 0.3548, 0.7601, 0.8262], ["O", 0.5111, 0.048, 0.1054], ["O", 0.4018, 0.279, 0.139], ["O", 0.6287, 0.1803, 0.6164], ["O", 0.7203, 0.5876, 0.025], ["O", 0.1618, 0.8967, 0.86], ["O", 0.1987, 0.7104, 0.0086], ["O", 0.0793, 0.4439, 0.2941], ["Y", 0.811, 0.7098, 0.8787], ["O", 0.3443, 0.4935, 0.4591], ["O", 0.5469, 0.58, 0.312], ["Y", 0.4068, 0.6985, 0.1979], ["Y", 0.8639, 0.3226, 0.9359], ["O", 0.9327, 0.8591, 0.8272], ["O", 0.957, 0.672, 0.0028], ["O", 0.7341, 0.8374, 0.0008], ["O", 0.308, 0.2599, 0.3942], ["O", 0.4313, 0.8121, 0.042], ["O", 0.1649, 0.1696, 0.8565], ["O", 0.8952, 0.1791, 0.7887], ["O", 0.8668, 0.4799, 0.791], ["O", 0.4311, 0.2759, 0.9124], ["O", 0.3607, 0.0539, 0.6181], ["Y", 0.0195, 0.8313, 0.656], ["Y", 0.5738, 0.9312, 0.9524], ["O", 0.6459, 0.4282, 0.6353], ["O", 0.0027, 0.4147, 0.0253], ["O", 0.2745, 0.7333, 0.3281], ["O", 0.6863, 0.6365, 0.4972], ["Y", 0.6962, 0.7972, 0.6062], ["O", 0.2424, 0.9731, 0.0752], ["Y", 0.0194, 0.0365, 0.8749], ["Y", 0.1094, 0.2628, 0.3328], ["Y", 0.6135, 0.9917, 0.2667], ["Ti", 0.6587, 0.7138, 0.3479], ["O", 0.1739, 0.1977, 0.1696], ["O", 0.3957, 0.9795, 0.8691], ["O", 0.6309, 0.1273, 0.8749], ["O", 0.7064, 0.8642, 0.4137], ["Ti", 0.0659, 0.7795, 0.9302], ["O", 0.8477, 0.6845, 0.6732], ["O", 0.9777, 0.1623, 0.0187], ["Y", 0.0989, 0.8154, 0.3373], ["Y", 0.8679, 0.0051, 0.4337], ["O", 0.6725, 0.3768, 0.8911]]}, "structure_after_r2scan": {"lattice_angstrom": [[11.499, 0.063, 0.177], [0.063, 11.204, 0.249], [0.177, 0.249, 11.413]], "sites_fractional": [["Ti", 0.3933, 0.4104, 0.0322], ["O", 0.0573, 0.0459, 0.6755], ["O", 0.5499, 0.446, 0.079], ["Y", 0.7375, 0.3097, 0.492], ["Y", 0.3332, 0.1391, 0.8011], ["O", 0.0653, 0.3466, 0.6793], ["O", 0.9388, 0.9157, 0.2676], ["Y", 0.2429, 0.3581, 0.574], ["O", 0.95, 0.1625, 0.2844], ["O", 0.1823, 0.0171, 0.3197], ["O", 0.4593, 0.0551, 0.3566], ["Y", 0.7427, 0.0637, 0.7213], ["O", 0.7816, 0.6514, 0.265], ["O", 0.7377, 0.098, 0.1531], ["Y", 0.1936, 0.0231, 0.5162], ["Ti", 0.6114, 0.5179, 0.9218], ["Y", 0.411, 0.3985, 0.3043], ["O", 0.5533, 0.3464, 0.4259], ["Ti", 0.998, 0.1998, 0.645], ["Y", 0.5575, 0.2922, 0.7627], ["O", 0.7553, 0.3175, 0.1056], ["Ti", 0.7722, 0.5298, 0.673], ["Y", 0.524, 0.5296, 0.5205], ["O", 0.2237, 0.531, 0.6658], ["O", 0.0792, 0.6781, 0.7919], ["O", 0.0087, 0.9045, 0.0356], ["O", 0.8714, 0.1767, 0.5542], ["Y", 0.3407, 0.086, 0.2026], ["O", 0.4546, 0.7098, 0.5732], ["O", 0.6614, 0.6153, 0.7858], ["O", 0.2251, 0.8404, 0.5955], ["O", 0.24, 0.4476, 0.9814], ["Y", 0.4693, 0.1728, 0.5008], ["Y", 0.4049, 0.8646, 0.688], ["O", 0.7207, 0.149, 0.368], ["Y", 0.6988, 0.4884, 0.1867], ["O", 0.825, 0.9308, 0.6083], ["O", 0.8067, 0.3833, 0.3182], ["Y", 0.8742, 0.7969, 0.1368], ["Ti", 0.3019, 0.8641, 0.9645], ["O", 0.3422, 0.5167, 0.1603], ["Ti", 0.805, 0.2142, 0.2354], ["Y", 0.0258, 0.5383, 0.6706], ["Y", 0.0975, 0.5552, 0.1101], ["Y", 0.0576, 0.0391, 0.1585], ["O", 0.568, 0.8043, 0.2495], ["Y", 0.269, 0.5935, 0.8411], ["O", 0.1121, 0.21, 0.5146], ["O", 0.3939, 0.2893, 0.6625], ["Y", 0.9386, 0.5461, 0.372], ["Y", 0.2698, 0.67, 0.5164], ["Y", 0.1347, 0.2847, 0.9946], ["Y", 0.5891, 0.2145, 0.0435], ["O", 0.4494, 0.5082, 0.8928], ["O", 0.6076, 0.9009, 0.7401], ["O", 0.0133, 0.6777, 0.238], ["O", 0.0301, 0.9214, 0.481], ["O", 0.0602, 0.6528, 0.4961], ["O", 0.8692, 0.4686, 0.5514], ["O", 0.3531, 0.7542, 0.8294], ["O", 0.5151, 0.0408, 0.1078], ["O", 0.4183, 0.2769, 0.1502], ["O", 0.6252, 0.1779, 0.62], ["O", 0.7244, 0.5782, 0.0126], ["O", 0.1662, 0.9022, 0.8631], ["O", 0.1942, 0.7081, 0.0044], ["O", 0.0736, 0.4416, 0.288], ["Y", 0.8146, 0.7053, 0.8786], ["O", 0.3457, 0.4949, 0.4616], ["O", 0.5508, 0.5783, 0.3142], ["Y", 0.4111, 0.6972, 0.2057], ["Y", 0.8639, 0.3248, 0.9344], ["O", 0.9346, 0.8634, 0.8282], ["O", 0.9561, 0.6764, 0.0072], ["O", 0.7359, 0.8338, 0.9981], ["O", 0.3075, 0.2602, 0.4017], ["O", 0.432, 0.8004, 0.0414], ["O", 0.1639, 0.1736, 0.8503], ["O", 0.8911, 0.1796, 0.7891], ["O", 0.8654, 0.4795, 0.7894], ["O", 0.4261, 0.2675, 0.9214], ["O", 0.355, 0.0546, 0.6221], ["Y", 0.0113, 0.8349, 0.6533], ["Y", 0.5717, 0.9259, 0.9544], ["O", 0.6475, 0.4261, 0.6384], ["O", 0.0012, 0.4208, 0.0142], ["O", 0.2753, 0.7393, 0.3305], ["O", 0.6843, 0.6345, 0.499], ["Y", 0.6952, 0.795, 0.607], ["O", 0.2467, 0.9649, 0.0812], ["Y", 0.0182, 0.0412, 0.8747], ["Y", 0.1152, 0.2584, 0.3264], ["Y", 0.6143, 0.9937, 0.2724], ["Ti", 0.6599, 0.7135, 0.3485], ["O", 0.1827, 0.203, 0.1586], ["O", 0.3978, 0.972, 0.8707], ["O", 0.6294, 0.1216, 0.8759], ["O", 0.7097, 0.864, 0.4103], ["Ti", 0.0659, 0.7823, 0.9244], ["O", 0.8527, 0.6853, 0.669], ["O", 0.9798, 0.1674, 0.0181], ["Y", 0.0969, 0.8109, 0.3417], ["Y", 0.8692, 0.0074, 0.4295], ["O", 0.6691, 0.3703, 0.89]]}, "run_times": ["r²SCAN and HSE06 on the channel's crystal in our DFT code (8 atoms): 322 s on 16 vCPUs (Intel Xeon).", "melt, quench and vibrations of the glass with PET-MAD, 6 runs (104 atoms): 2,164 to 2,673 s each on 4 vCPUs (AMD EPYC).", "r²SCAN relaxation of the glass in our DFT code, 6 runs (104 atoms): 203 to 1,506 s each on 16 vCPUs (AMD EPYC, Intel Xeon).", "levels of the glass in our DFT code, once with HSE06 and twice with dielectric-dependent PBE0, 6 runs (104 atoms): 273 to 730 s each on 16 vCPUs (AMD EPYC, Intel Xeon).", "melt and quench of the insulator on the channel with PET-MAD, 10 runs (243 atoms): 545 to 1,285 s each on 16 vCPUs (AMD EPYC, Intel Xeon).", "r²SCAN relaxation of the stack in our DFT code, 10 runs (243 atoms): 254 to 771 s each on 16 vCPUs (AMD EPYC, Intel Xeon)."]}